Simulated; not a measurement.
{"formula": "MnSn2", "space_group": "Fddd", "property": "magnetic ground state among collinear orders", "method": {"name": "r²SCAN", "program": "dft", "known_error": "On metals of V to Ni other than oxides and halides in our tests, it told rightly whether a magnet has a net moment or is an antiferromagnet in 82 of 96, made strong magnets' net moments 14% too large on average, and gave moments to 13 of 22 that have no magnetic order. Its competing phases and elements may have used any of our builds. Put on one zero, their energies agreed within 0.13 meV per atom in nine of ten, but about one magnetic run in fifty ended in another state."}, "notes": ["The moments are spins alone, and a site's is that within a sphere whose radius is about 0.4 of its atom's shortest bond.", "A label such as Sn2 counts that element's sites, in the structure's order.", "The values with spin–orbit coupling rest on a further run, with no atom moved and the spins started along c. All the others leave it out.", "r²SCAN puts grey tin, the reference for Sn, about 0.1 eV per atom too far below white tin, the metal (against the real difference in Mehl et al., arXiv:2010.07168). So a metal's formation energy can be about 0.1 eV too high for each Sn atom, as our fit to measured intermetallics also finds, with a wide scatter. That changes its energy above the hull only where elemental Sn is a competing phase.", "Plain r²SCAN's moments in the antiferromagnetic metals that we tested were about right where the measured ones are large, but 1 to 2 μB too high where those are about 2 μB or less. Plain r²SCAN also gives moments, small or large, to many metals that have no magnetic order.", "r²SCAN's large moments on Mn made several metals' volumes over 5% too large in our tests."], "caution": "Some of these results are doubtful; see the notes after them.", "structure": {"origin_choice": 2, "cell": {"a": 5.565, "b": 9.705, "c": 18.567}, "sites": [["Mn", "16g", 0.125, 0.125, 0.2524], ["Sn", "16f", 0.125, 0.2903, 0.125], ["Sn", "16g", 0.125, 0.125, 0.5419]], "relaxed_in": "r²SCAN", "starting_structure": "a calculated one from the Alexandria database"}, "values": {"magnetic_order": "antiferromagnetic", "kind_of_order_is_decided_in_this_method": true, "net_moment_μB_per_formula_unit": 0.0, "site_moments_μB": {"Mn": [3.48, -3.48], "Sn2": [0.08, -0.08]}, "with_spin_orbit": {"sizes_of_spin_moments_μB": {"Mn": 3.47}}, "without_it_on_the_same_k_points": {"sizes_of_spin_moments_μB": {"Mn": 3.47}}, "list_of_orders": [{"order": "the ground state's order (spins opposed in none of the Mn–Mn pairs at 2.80 Å, none at 4.81 Å and all at 4.83 Å)", "energy_meV_per_magnetic_atom": -59}, {"order": "spins opposed in all of the Mn–Mn pairs at 2.80 Å, all at 4.81 Å and all at 4.83 Å", "energy_meV_per_magnetic_atom": -8.1}, {"order": "spins opposed in half of the Mn–Mn pairs at 2.80 Å, half at 4.81 Å and all at 4.83 Å", "energy_meV_per_magnetic_atom": -2.7}, {"order": "parallel spins", "energy_meV_per_magnetic_atom": 0}]}, "ground_state": {"method": "r²SCAN", "program": "dft", "energy_above_hull_meV_per_atom": 56}, "notes_on_the_results": {"notes": ["By their coarse meshes of k-points, the list's energies can be several meV off.", "Another structure of this formula, a measured one (COD 2207460) in space group I4/mcm, lies 6 meV per atom below the crystal.", "Spins are parallel out to 2.80 Å, and opposed in all of the Mn–Mn pairs at 4.73 Å and in none at 4.83 Å. The spins form alternating (001) layers, 4.6 Å apart.", "This is the lowest state found from 12 collinear starts. The list's distances and energies, per Mn, are from rougher runs with fewer k-points, on the structure relaxed from parallel spins. With the two compared states relaxed and with the full k-points, this state lies 76 meV per Mn below parallel spins. The list leaves out further states, from +4.9 up."]}}